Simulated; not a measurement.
{"formula": "PrBr3", "space_group": "P6_3/m", "property": "effective masses", "method": {"name": "r²SCAN+rVV10 without spin–orbit coupling or phonons, as the bare bands' conductivity masses, averaged over each edge's carriers at 300 K", "program": "Our DFT code and BoltzTraP2 26.3.1", "known_error": "We have no test with 4f electrons in the core, and in our tests against HSE06 with spin–orbit coupling, r²SCAN's mean masses were 8% off for the electrons of 12 semiconductors and 13% off for the holes of nine, which were mostly too light."}, "notes": ["A carrier's mass is the harmonic mean over directions.", "The distance to the next band is the least at one k-point, among the states within 0.1 eV of the edge.", "Real 4f levels, which are left out, can lie within the gap, and then take the place of a band edge.", "Spin–orbit coupling splits a degenerate valence top, and can make the holes' density-of-states mass lighter.", "The remaining notes are on the crystal's structure and ground state.", "Pr is calculated as trivalent, with its 4f electrons held in the core, so their moment and levels are left out. Its PAW file is pslibrary's, regenerated with an added f projector that was set by agreement with VASP.", "The gap in r²SCAN+rVV10 is usually too narrow, but the 4f levels that are left out, above all Pr's and Tb's, can really lie inside a wide gap, and make the real one narrower still."], "caution": "The crystal's structure or ground state is in some doubt; see the notes after the results.", "structure": {"cell": {"a": 7.938, "c": 4.435}, "sites": [["Pr", "2c", "1/3", "2/3", 0.25], ["Br", "6h", 0.3842, 0.0859, 0.25]], "relaxed_in": "r²SCAN+rVV10", "starting_structure": "a measured one from the Crystallography Open Database"}, "values": {"electron_mass_mₑ": 1.3, "electron_masses_by_direction_mₑ": {"in the ab plane": 1.4, "along c": 1.1}, "electron_density_of_states_mass_mₑ": 1.2, "effective_density_of_conduction_states_at_300_K_per_cm3": 3.3e+19, "conduction_bottom_at": "Γ", "distance_to_the_next_conduction_band_eV": 0.17, "hole_mass_mₑ": 2.4, "hole_masses_by_direction_mₑ": {"in the ab plane": 3.5, "along c": 1.5}, "hole_density_of_states_mass_mₑ": 5.9, "effective_density_of_valence_states_at_300_K_per_cm3": 3.6e+20, "valence_top_at": "Γ", "distance_to_the_next_valence_band_eV": 0.0}, "ground_state": {"method": "r²SCAN+rVV10", "program": "our DFT code", "energy_above_hull_meV_per_atom": 0, "magnetic_order_without_4f_moments": "none"}, "notes_on_the_results": {"notes": ["Two bands meet at the valence top.", "The remaining notes are on the crystal's structure and ground state.", "Only estimates put some other structures of this formula higher, so one may still be lower. They rest partly on a stored DFT result in VASP's r²SCAN, shifted by a fit to the scale of our DFT code's r²SCAN+rVV10, and partly on a structure that a learned potential relaxed, and DFT didn't."]}, "run_times": {"this_property": ["Our DFT code, r²SCAN+rVV10 single point with band energies, 3 runs (8 atoms, 45 k-points): from 5 s (bands at 1 k-point) to 11 s (bands at 63 k-points) on 4 vCPUs (AMD EPYC), summing to 25 s.", "Our DFT code, r²SCAN+rVV10 single point with band energies, 4 runs (8 atoms, 45 k-points): from 7 s (bands at 272 k-points) to 10 s (bands at 320 k-points) on 16 vCPUs (AMD EPYC), summing to 36 s.", "BoltzTraP2, band interpolation and Boltzmann transport (8 atoms, 7 bands, 544 irreducible k-points): 31 s on 4 vCPUs (AMD EPYC).", "Together these used 13 vCPU-minutes."]}}